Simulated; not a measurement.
{"material": "amorphous Hf₉₂Al₈ oxide", "family": "amorphous high-κ oxides", "design": {"base": "Hf", "second": "Al", "second_percent": 8, "third": null, "third_percent": 0, "fourth": null, "fourth_percent": 0, "nitrogen": 0}, "nominal_atomic_percent": {"Al": 2.7, "Hf": 31.08, "O": 66.22}, "method": "The learned potential PET-MAD-S 1.6 cooled 6 melts of about 100 atoms (starting temperature 4100 to 4500 K) at 91 to 99 K/ps, with its pressure corrected to DFT's, to 45% of their starting temperature, and then to 300 K in a few ps. r²SCAN+rVV10 then relaxed each glass's atoms and volume at 0 K. Springs kept the hot anions from pairing. So fast a quench leaves more disorder than a real glass has, and the composition may really crystallise or unmix. VASP then calculated the cells in r²SCAN+rVV10 at one k-point, without spin. A learned potential proposes how the ions follow a strain or a field, and directions in which it slides are pinned. That can leave one cell's modulus a fifth too high. The moduli are Voigt's averages, an upper bound. Neighbours are counted within 1.32 times the cation's usual distance to its three nearest anions, and their means are over the cations. The mean bond length averages each kind of bond's median. The formation energy is from the elements' crystals and molecules, with no correction. The electrons' responses are plain r²SCAN's. The spectrum is of independent electrons on a finer mesh, with the empty bands raised by HSE06's shift. Tauc's line is fitted where α is 30,000 to 200,000 per cm, and no gap is given where it ends well below the cells' lowest transitions. The index is at 633 nm, from ε∞ in a finite field, with that spectrum's dispersion.", "check_against_measurements": {"summary": "Against measurements on dense films and bulk glasses of oxides and oxynitrides, this method's mean error, and its root-mean-square error in a change, were: density 1% low and 5% (45 cases); Young's modulus 18% low and 21% (29 cases); index 1% high and 3% (34 cases); dielectric constant κ 3% low and 37% (76 cases); Tauc gap 13% low and 23% (31 cases, and 1 with no value). Over amorphous materials of all sorts, they were 1% high and 2% for 50 bond lengths, and 1% high and 13% for 53 coordination numbers. No formation energy or thermal conductivity was compared.", "properties": {"density": {"bar": "met", "least_change_taken_as_resolved": "12%"}, "Young's modulus": {"bar": "missed, with an error in a change of 21% (23% among films), against a bar of 11% and 64% for predicting no change", "least_change_taken_as_resolved": "26%"}, "refractive index": {"bar": "missed, with an error in a change of 4.1% among films, against a bar of 3.5% and 19% for predicting no change", "least_change_taken_as_resolved": "7%"}, "dielectric constant κ": {"bar": "missed, with an error in a change of 37% (45% among films), against a bar of 15% and 90% for predicting no change", "least_change_taken_as_resolved": "57%"}, "Tauc gap": {"bar": "missed, with an error in a change of 23%, against a bar of 9% and 39% for predicting no change", "least_change_taken_as_resolved": "26%"}, "mean bond length": {"bar": "missed, with an error in a change of 2.7% among films, against a bar of 2% and 22% for predicting no change", "least_change_taken_as_resolved": "4%"}, "mean coordination number": {"bar": "missed, with an error in a change of 13% (15% among films), against a bar of 10% and 69% for predicting no change", "least_change_taken_as_resolved": "17%"}}}, "density_g_per_cm3": {"mean": 9.105, "standard_error": 0.089, "cells": 6}, "youngs_modulus_gpa": {"mean": 150.711, "standard_error": 8.614, "cells": 6}, "refractive_index": {"mean": 2.074, "standard_error": 0.011, "cells": 4}, "static_dielectric_constant": {"mean": 19.106, "standard_error": 0.759, "cells": 4}, "tauc_gap_ev": {"mean": 5.505, "standard_error": 0.058, "cells": 4}, "mean_coordination": {"mean": 6.322, "standard_error": 0.076, "cells": 6}, "mean_bond_length_angstrom": {"mean": 2.091, "standard_error": 0.005, "cells": 6}, "formation_energy_ev_per_atom": {"mean": -3.689, "standard_error": 0.01, "cells": 6}, "neighbours": {"Al": {"O": {"number": 4.812, "median_distance_angstrom": 1.836}}, "Hf": {"O": {"number": 6.452, "median_distance_angstrom": 2.107}}, "O": {"Al": {"number": 0.194, "median_distance_angstrom": 1.836}, "Hf": {"number": 3.03, "median_distance_angstrom": 2.107}}}, "spectrum": {"note": "Near and below the gap it includes the defect states that so fast a quench leaves.", "photon_energy_ev": [4.5, 5.0, 5.5, 6.0, 6.5, 7.0, 7.5, 8.0, 8.5], "epsilon_2": [0.0, 0.0, 0.029, 0.353, 1.24, 2.63, 4.012, 4.818, 5.271]}, "notes_on_the_results": {"remarks": ["HSE06's highest filled and lowest empty levels at Γ, which may be a defect's, lie 5.45, 5.28, 5.33, 5.65 eV apart in the cells. It puts the six levels on each side of the gap 1.12 eV further apart, on average, than r²SCAN does.", "Tauc's line is fitted to the cells' mean r²SCAN spectrum of independent electrons, raised by that much, where α is 30,000 to 200,000 cm⁻¹. α first reaches 10,000 cm⁻¹ at 5.70 eV and 100,000 cm⁻¹ at 6.35 eV.", "The cells' own indices are 2.052, 2.097, 2.089, 2.056, and those cells' mean density is 9.196 g/cm³."]}, "run_times": ["melt and quench on the learned potential PET-MAD-S 1.6, 6 runs (98 to 101 atoms): 3,828 to 4,053 s each on 4 vCPUs (Intel Xeon).", "r²SCAN+rVV10 relaxation in VASP, 6 runs (98 to 101 atoms): 263 to 586 s each on 16 vCPUs (AMD EPYC, Intel Xeon).", "r²SCAN response to a field in VASP, 4 runs (98 to 101 atoms): 822 to 1,062 s each on 16 vCPUs (Intel Xeon).", "r²SCAN+rVV10 force constants in VASP, 4 runs (98 to 101 atoms): 561 to 976 s each on 16 vCPUs (AMD EPYC, Intel Xeon).", "r²SCAN+rVV10 elastic constants in VASP, 6 runs (98 to 101 atoms): 730 to 1,190 s each on 16 vCPUs (Intel Xeon).", "HSE06 levels in VASP, 4 runs (98 to 101 atoms): 156 to 300 s each on 16 vCPUs (AMD EPYC, Intel Xeon).", "r²SCAN optical spectrum in VASP, 4 runs (98 to 101 atoms): 431 to 806 s each on 16 vCPUs (AMD EPYC, Intel Xeon)."]}